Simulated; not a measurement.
{"formula": "Ag2Al2Te3S", "space_group": "C2", "property": "point defect", "of": {"defect": "S vacancy"}, "method": {"name": "DD-RSH-CAM supercell at one k-point, with the atoms held where r²SCAN+rVV10 left them after a search in PBEsol, and corrected for its size", "program": "VASP 6.6.1, with our DFT code for the band gap and the permittivities, and pydefect 0.10.1 for the correction", "known_error": "Seven anion vacancies' levels were 0.2 eV from measured ones on average."}, "notes": ["Charges from +2 to −2 were calculated, in a supercell of 48 atoms whose images lie 11.5 Å apart. There, at one mean-value k-point, away from Γ, VASP relaxed 13 defect structures with PBEsol, and then, with r²SCAN+rVV10, the best at each charge that the defect held. A relaxation stops, often at its first step in the second functional, once it is predicted to gain under 4 meV more in the first or 8 meV in the second, and that gain is counted. One that runs out of steps may have up to 50 meV left. The size correction (after Kumagai and Oba) uses a static permittivity of 8.9 to 9.5 by axis.", "Only the nearest neighbours are listed, so longer bonds may be left out.", "The remaining notes are on the crystal's structure and ground state.", "r²SCAN+rVV10 puts Cu's and Ag's filled d levels too high, so such a compound's gap is typically 0.6 to 1.1 eV too narrow, and can close."], "structure": {"cell": {"a": 12.931, "b": 6.252, "c": 6.12, "beta": 116.75}, "sites": [["Ag", "4c", 0.1121, 0, 0.8313], ["Al", "4c", 0.1183, 0.4647, 0.3849], ["Te", "2a", 0, 0.7032, 0], ["Te", "4c", 0.2476, 0.2207, 0.2635], ["S", "2b", 0, 0.2751, 0.5]], "relaxed_in": "r²SCAN+rVV10", "starting_structure": "a calculated one, made by putting other elements into a structure from the Materials Project or the Crystallography Open Database and relaxing it with the learned potential PET-OMat"}, "values": {"host_band_gap_eV": 2.54, "stable_charges": [2, 0, -1, -2], "transition_levels": [{"charges": "+2/0", "above_valence_band_eV": 0.48, "below_conduction_band_eV": 2.05}, {"charges": "0/-1", "above_valence_band_eV": 1.79, "below_conduction_band_eV": 0.74}, {"charges": "-1/-2", "above_valence_band_eV": 2.2, "below_conduction_band_eV": 0.34}]}, "ground_state": {"method": "r²SCAN+rVV10", "program": "our DFT code", "energy_above_hull_meV_per_atom": 37, "magnetic_order": "none"}, "notes_on_the_results": {"notes": ["VASP then ran DD-RSH-CAM on five of the defect's structures and on the perfect cell, with the atoms held. Those are the states that were stable in r²SCAN or might become so, and the hybrid hasn't tested any other charge. The valence-band top is the perfect cell's highest level, moved by r²SCAN's step from its k-point to the true top, and the gap of 2.5 eV is DD-RSH-CAM's by our DFT code. These values leave out spin–orbit coupling, which narrows the ground state's gap by 0.09 eV. DD-RSH-CAM's share of exact exchange falls from 100% at short range to 14% at long range, which is the inverse of the crystal's electronic permittivity, and is half way between at 0.4 Å.", "As the Fermi level rises through the gap, the defect's charge goes from +2 to 0, then −1, then −2. (+2/0) lies 0.48 eV above the valence-band top and 2.05 eV below the conduction-band bottom. It takes more than one electron at once (negative U), and there the charge +1 lies 1.14 eV higher. (0/−1) lies 1.79 eV above the valence-band top and 0.74 eV below the conduction-band bottom. (−1/−2) lies 2.20 eV above the valence-band top and 0.34 eV below the conduction-band bottom.", "Counting from the valence-band top, the study from r²SCAN+rVV10's energies, in HSE06's gap of 2.2 eV, has (+2/0) at 0.18 eV; (0/−1) at 1.62 eV; (−1/−2) at 2.03 eV. That puts (+2/0) 1.97 eV, (0/−1) 0.54 eV and (−1/−2) 0.12 eV below HSE06's conduction-band bottom.", "At a charge of +2, one Al atom nearby moves 1.2 Å away from the site, and then has 3 Te at 2.52 to 2.57 Å and 1 Ag at 2.79 Å, while one other Al atom moves 1.2 Å away from the site. At a charge of 0, one Ag atom nearby moves 1.1 Å towards the site, and then has 1 Ag at 2.70 Å, 2 Al at 2.79 to 2.91 Å and 2 Te at 2.92 to 3.04 Å, while one other Ag atom moves 1.1 Å towards the site. At a charge of −1, with one unpaired electron and 69% of the atoms' spin on two Al, two Te and two Ag, one Ag atom nearby moves 1.2 Å towards the site, and then has 1 Ag at 2.68 Å, 2 Al at 2.69 to 2.85 Å and 2 Te at 2.91 to 3.15 Å, while one other Ag atom moves 1.1 Å towards the site. At a charge of −2, one Ag atom nearby moves 1.2 Å towards the site, and then has 1 Ag at 2.66 Å, 2 Al at 2.67 to 2.75 Å and 1 Te at 2.90 Å, while one other Ag atom moves 1.2 Å towards the site."]}, "run_times": {"this_property": ["Our DFT code, r²SCAN DFPT permittivity and Born charges with their ground state (8 atoms, 72 k-points, further k-points of its own for the field's response): 35 s on 16 vCPUs (AMD EPYC).", "Our DFT code, RPA@r²SCAN dielectric matrix at one q-point with its ground state (8 atoms, 4 k-points, 922 empty bands, 150 eV screening cutoff): 51 s on 16 vCPUs (Intel Xeon).", "Our DFT code, DD-RSH-CAM single point (8 atoms, 50 k-points): 97 s on 16 vCPUs (AMD EPYC).", "Our DFT code, DD-RSH-CAM's screened stand-in single point with band energies (8 atoms, 50 k-points, bands at 4 k-points): 99 s on 16 vCPUs (AMD EPYC).", "Our DFT code, r²SCAN single point, 2 runs (8 atoms): 8 s (48 k-points) and 11 s (180 k-points) on 4 vCPUs.", "Our DFT code, r²SCAN single point with band energies, 3 runs (8 atoms): from 8 s (48 k-points, bands at 5 k-points) to 20 s (48 k-points, bands at 106 k-points) on 4 vCPUs, summing to 36 s.", "Our DFT code, HSE06 single point with band energies (8 atoms, 50 k-points, bands at 4 k-points): 2.2 min on 16 vCPUs (AMD EPYC).", "Our DFT code, r²SCAN DFPT Γ-point phonons, permittivity and Born charges with their ground state (8 atoms, 72 k-points, further k-points of its own for the field's response): 76 s on 16 vCPUs (Intel Xeon).", "pydefect, finite-size charge corrections, 18 runs: 1 to 3 s each on 4 vCPUs, summing to 38 s.", "Its runs, timed or not, include those on the perfect crystal, and the semilocal search for the defect's structures."]}}